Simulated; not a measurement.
{"formula": "SrCuAs", "space_group": "P6_3/mmc", "property": "point defect", "of": {"defect": "As vacancy"}, "method": {"name": "HSE06 supercell at one k-point, with the atoms held where r²SCAN left them after a search in PBEsol, and corrected for its size", "program": "VASP 6.6.1, with our DFT code for the band gap and the permittivities, and pydefect 0.10.1 for the correction", "known_error": "Seven anion vacancies' levels were 0.5 eV from measured ones on average."}, "notes": ["Charges from +3 to +1 were calculated, in a supercell of 48 atoms whose images lie 11.2 Å apart. There, at one mean-value k-point, away from Γ, VASP relaxed seven defect structures with PBEsol, and then, with r²SCAN, the best at each charge that the defect held. A relaxation stops, often at its first step in the second functional, once it is predicted to gain under 4 meV more in the first or 8 meV in the second, and that gain is counted. One that runs out of steps may have up to 50 meV left. The size correction (after Kumagai and Oba) uses a static permittivity of 16.5 to 19.2 by axis.", "VASP then ran HSE06 on one of the defect's structures and on the perfect cell, with the atoms held. Those are the states that were stable in r²SCAN or might become so, and the hybrid hasn't tested any other charge. The valence-band top is the perfect cell's highest level, moved by r²SCAN's step from its k-point to the true top, and the gap of 0.5 eV is HSE06's by our DFT code.", "A shallow level's depth isn't the hybrid's own, since the model takes its mass and permittivity from the study in r²SCAN."], "caution": "Some of these results are doubtful; see the notes after them.", "structure": {"cell": {"a": 4.248, "c": 8.566}, "sites": [["Sr", "2a", 0, 0, 0], ["Cu", "2c", "1/3", "2/3", 0.25], ["As", "2d", "1/3", "2/3", 0.75]], "relaxed_in": "r²SCAN", "starting_structure": "a calculated one from the Materials Project"}, "values": {"host_band_gap_eV": 0.54, "stable_charges": [1, 0], "further_charges_may_be_stable": true, "transition_levels": [{"charges": "+1/0", "above_valence_band_eV": 0.51, "below_conduction_band_eV": 0.03, "kind": "shallow donor"}]}, "ground_state": {"method": "r²SCAN", "program": "our DFT code", "energy_above_hull_meV_per_atom": 0, "magnetic_order": "none"}, "notes_on_the_results": {"notes": ["As the Fermi level rises through the gap, the defect's charge goes from +1 to 0. (+1/0) is shallow: no supercell had that charge, and a hydrogen-like model with a calculated band mass of 0.68 free-electron masses binds it by roughly 0.028 eV. No negative state was found to be stable in the gap.", "Counting from the valence-band top, the study from r²SCAN's energies, in the same gap, has (+1/0) shallow, about 0.028 eV from the conduction-band bottom by a hydrogen-like model.", "At a charge of +1, its 3 nearest Cu (at first 2.45 Å away) move about 0.2 Å outwards.", "No run was made at a charge of 0, so a deeper state there isn't ruled out. No run was made at a negative charge, since the search stops where PBEsol shows no level of the defect's own for more electrons, so such a state isn't ruled out.", "The remaining notes are on the crystal's structure and ground state.", "In r²SCAN, a gap as narrow as this crystal's is often half the real one, or less."]}, "run_times": {"this_property": ["Our DFT code, r²SCAN single point (6 atoms, 81 k-points): 6 s on 4 vCPUs (AMD EPYC).", "Our DFT code, HSE06 single point with band energies, 2 runs (6 atoms, 196 k-points): 44 s (bands at 3 k-points) and 57 s (bands at 1 k-point) on 16 vCPUs (AMD EPYC).", "Our DFT code, r²SCAN single point with band energies (6 atoms, 196 k-points, bands at 4 k-points): 8 s on 4 vCPUs (AMD EPYC).", "Our DFT code, r²SCAN DFPT Γ-point phonons, permittivity and Born charges with their ground state (6 atoms, 405 k-points, further k-points of its own for the field's response): 66 s on 16 vCPUs (AMD EPYC).", "pydefect, finite-size charge corrections, 11 runs: 2 s each on 4 vCPUs (Intel Xeon), summing to 22 s.", "Its runs, timed or not, include those on the perfect crystal, and the semilocal search for the defect's structures."]}}